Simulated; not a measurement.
{"formula": "C4H4CuN3O3", "space_group": "Pnma", "property": "band gap under pressure", "method": {"name": "r²SCAN+rVV10, from cells of slightly less and more volume with the shape and atoms relaxed, at 0 K", "program": "dft", "known_error": "In our tests of r²SCAN on nine mostly stiff crystals without moments, the gap's dE/d ln V was on average 1.0 eV from the measured one and its dE/dP 7 meV per GPa, though a soft crystal's error per GPa can be many times that."}, "notes": ["Its molecules, chains or layers are only weakly bound to one another, so the modulus, and any slope per GPa, is rough.", "The remaining notes are on the crystal's structure and ground state.", "r²SCAN+rVV10 puts Cu's and Ag's filled d levels too high, so such a compound's gap is typically 0.6 to 1.1 eV too narrow, and can close."], "values": {"gap_slope_with_pressure_meV_per_GPa": -132, "gap_slope_with_log_volume_eV": 2.12, "least_direct_gap_slope_with_log_volume_eV": 2.21, "hydrostatic_bulk_modulus_GPa": 16.1}, "structure": {"cell": {"a": 8.135, "b": 6.48, "c": 11.394}, "sites": [["Cu", "4c", 0.0748, 0.25, 0.1603], ["C", "8d", 0.0815, 0.1436, 0.8406], ["C", "8d", 0.1801, 0.6437, 0.0856], ["O", "4c", 0.118, 0.25, 0.3537], ["O", "4c", 0.3569, 0.25, 0.1812], ["O", "4c", 0.4447, 0.25, 0.0002], ["N", "4c", 0.4728, 0.25, 0.1068], ["N", "8d", 0.0523, 0.5341, 0.1276], ["H", "8d", 0.1889, 0.0567, 0.814], ["H", "8d", 0.215, 0.0597, 0.5524]], "relaxed_in": "r²SCAN+rVV10", "starting_structure": "a measured one from the Crystallography Open Database"}, "ground_state": {"method": "r²SCAN+rVV10", "program": "dft", "energy_above_hull_meV_per_atom": 481, "band_gap_eV": 1.06, "magnetic_order": "none"}, "notes_on_the_results": {"notes": ["With 2% less and more volume (steps of 0.02 in ln V), and the shape and atoms relaxed, the pressure changes by +0.35 and −0.29 GPa, which is a bulk modulus of 16.1 GPa. Each 1% of volume changes a by 0.49%, b by 0.03% and c by 0.48%.", "The r²SCAN+rVV10 gap changes by −41 meV when squeezed and by +44 meV when stretched, so dE/d ln V is 2.12 eV and dE/dP is −131.9 meV per GPa.", "The least direct gap changes by −43 meV when squeezed and by +46 meV when stretched, so its dE/d ln V is 2.21 eV and its dE/dP is −137.5 meV per GPa.", "The remaining notes are on the crystal's structure and ground state.", "Its volume ends 5% smaller than in the measured structure from which it began. The calculation leaves out thermal and zero-point expansion."]}, "run_times": {"this_property": ["r²SCAN+rVV10 relaxation in a fixed cell, 8 runs (60 atoms, 72 k-points): from 20 s (1 step) to 70 s (7 steps) on 16 vCPUs (AMD EPYC), summing to 5.2 min.", "r²SCAN+rVV10 single point with band energies, 3 runs (60 atoms, 18 k-points, bands at 34 k-points): 18 to 22 s each on 16 vCPUs (AMD EPYC), summing to 60 s.", "Together these used 99 vCPU-minutes."]}}